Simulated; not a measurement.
{"formula": "Zn2(O2)F4", "space_group": "C2/m", "property": "magnetic ground state among collinear orders", "method": {"name": "r²SCAN+rVV10", "program": "dft", "known_error": "On insulators without a U in our tests, it told rightly whether a magnet has a net moment or is an antiferromagnet in 124 of 135, missed measured ordered moments by 0.4 μB on average, and gave an order to 9 of 22 that really have none. Its competing phases and elements may have used any of our builds. Put on one zero, their energies agreed within 0.13 meV per atom in nine of ten, but about one magnetic run in fifty ended in another state."}, "notes": ["The moments are spins alone, and a site's is that within a sphere whose radius is about 0.4 of its atom's shortest bond.", "Where the moments lie on non-metals, the gap in r²SCAN+rVV10 can be far narrower than a hybrid functional's."], "caution": "Some of these results are doubtful; see the notes after them.", "structure": {"cell": {"a": 5.416, "b": 3.12, "c": 12.095, "beta": 99.32}, "sites": [["Zn", "4i", 0.1059, 0, 0.3313], ["O", "4i", 0.0048, 0, 0.9509], ["F", "4i", 0.1986, 0, 0.5891], ["F", "4i", 0.41, 0, 0.2509]], "relaxed_in": "r²SCAN+rVV10", "starting_structure": "a calculated one from the Alexandria database"}, "values": {"magnetic_order": "antiferromagnetic", "kind_of_order_is_decided_in_this_method": true, "net_moment_μB_per_formula_unit": 0.0, "site_moments_μB": {"O": [0.57, -0.57]}, "list_of_orders": [{"order": "spins opposed in half of the O–O pairs at 2.94 Å, 2/3 at 3.13 Å, none at 5.07 Å and none at 10.80 Å", "energy_meV_per_magnetic_atom": -9.4}, {"order": "the ground state's order (spins opposed in half of the O–O pairs at 2.94 Å, 2/3 at 3.13 Å, all at 5.07 Å and none at 10.80 Å)", "energy_meV_per_magnetic_atom": -9.4}, {"order": "spins opposed in half of the O–O pairs at 2.94 Å, 2/3 at 3.13 Å, all at 5.07 Å and all at 10.80 Å", "energy_meV_per_magnetic_atom": -9.4}, {"order": "spins opposed in none of the O–O pairs at 2.94 Å, none at 3.13 Å, none at 5.07 Å and all at 10.80 Å", "energy_meV_per_magnetic_atom": 0.0}, {"order": "parallel spins", "energy_meV_per_magnetic_atom": 0}]}, "ground_state": {"method": "r²SCAN+rVV10", "program": "dft", "energy_above_hull_meV_per_atom": 71}, "notes_on_the_results": {"notes": ["By their coarse meshes of k-points, the list's energies can be several meV off.", "Spins are parallel out to 1.20 Å, and opposed in 2/3 of the O–O pairs at 3.12 Å and in half at 3.14 Å. The spins form alternating (110) layers, 2.7 Å apart.", "This is the lowest state found from 13 collinear starts. The list's distances and energies, per O, are from rougher runs with fewer k-points, on the structure relaxed from parallel spins. With the two compared states relaxed and with the full k-points, this state lies 14.5 meV per O below parallel spins. The list leaves out further states, from +1.8 up.", "In its magnetic order, a distortion strains the crystal by up to 0.2% and shifts atoms by up to 0.08 Å, which is averaged out in the structure that is given."]}}